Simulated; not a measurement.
{"formula": "SrSeO3", "space_group": "P2_1/c", "property": "infrared spectrum", "method": {"name": "r²SCAN, from the harmonic vibrations at Γ and the Born charges", "program": "dft", "known_error": "In our tests of r²SCAN on 200 measured infrared and Raman lines of 41 crystals, half of the frequencies were within 1.6% and nine in ten within 7%, soft ones worst, but no intensity was compared with a measurement."}, "notes": ["By symmetry, the optical modes are 15Ag + 15Bg, seen in Raman spectra alone; and 14Au + 13Bu, seen in infrared spectra alone.", "Only a few kinds of bond are examined in naming a mode's motion, so it may also stretch others.", "The lines are at their harmonic, transverse frequencies. Stability away from Γ wasn't calculated. Intensities are areas, averaged over directions and for a mole of the formula as it's written. A relative one has the largest as 100, and is null where symmetry forbids the line. Brackets give the direction of the field that is absorbed. Only the main shares of the kinetic energy are given.", "The remaining notes are on the crystal's structure and ground state.", "The gap in r²SCAN is typically 20 to 30% too narrow, by our tests."], "values": {"infrared_active_lines": 27, "strongest_line_cm-1": 740, "its_intensity_km_per_mol": 660, "total_intensity_km_per_mol": 2391, "highest_polar_longitudinal_frequency_cm-1": 857, "lines": [{"frequency_cm-1": 66, "symmetry": "Bg", "relative_intensity": null, "raman_active": true, "kinetic_energy": "Sr 43%, Se 35%, O 22%", "motion": "shifts SeO₃ groups"}, {"frequency_cm-1": 72, "symmetry": "Ag", "relative_intensity": null, "raman_active": true, "kinetic_energy": "Se 37%, O 34%, Sr 29%", "motion": "shifts SeO₃ groups"}, {"frequency_cm-1": 82, "symmetry": "Au (∥ b)", "relative_intensity": 0, "raman_active": false, "kinetic_energy": "Sr 77%, O 19%"}, {"frequency_cm-1": 90, "symmetry": "Ag", "relative_intensity": null, "raman_active": true, "kinetic_energy": "Sr 48%, Se 34%, O 17%"}, {"frequency_cm-1": 94, "symmetry": "Au (∥ b)", "relative_intensity": 0, "raman_active": false, "kinetic_energy": "Sr 52%, Se 34%"}, {"frequency_cm-1": 102, "symmetry": "Bg", "relative_intensity": null, "raman_active": true, "kinetic_energy": "O 60%, Se 34%", "motion": "shifts SeO₃ groups"}, {"frequency_cm-1": 105, "symmetry": "Au (∥ b)", "relative_intensity": 2, "raman_active": false, "kinetic_energy": "O 52%, Se 42%", "motion": "shifts SeO₃ groups"}, {"frequency_cm-1": 107, "symmetry": "Bu (⊥ b)", "relative_intensity": 2, "raman_active": false, "kinetic_energy": "Se 49%, Sr 30%, O 21%", "motion": "shifts SeO₃ groups"}, {"frequency_cm-1": 108, "symmetry": "Bg", "relative_intensity": null, "raman_active": true, "kinetic_energy": "Se 44%, Sr 42%"}, {"frequency_cm-1": 110, "symmetry": "Ag", "relative_intensity": null, "raman_active": true, "kinetic_energy": "Sr 72%"}, {"frequency_cm-1": 111, "symmetry": "Bu (⊥ b)", "relative_intensity": 8, "raman_active": false, "kinetic_energy": "O 57%, Sr 37%"}, {"frequency_cm-1": 119, "symmetry": "Ag", "relative_intensity": null, "raman_active": true, "kinetic_energy": "Sr 46%, Se 33%, O 21%"}, {"frequency_cm-1": 123, "symmetry": "Bg", "relative_intensity": null, "raman_active": true, "kinetic_energy": "Sr 58%, O 25%, Se 18%"}, {"frequency_cm-1": 144, "symmetry": "Ag", "relative_intensity": null, "raman_active": true, "kinetic_energy": "O 37%, Sr 32%, Se 31%"}, {"frequency_cm-1": 151, "symmetry": "Bu (⊥ b)", "relative_intensity": 8, "raman_active": false, "kinetic_energy": "Sr 38%, Se 33%, O 29%"}, {"frequency_cm-1": 154, "symmetry": "Au (∥ b)", "relative_intensity": 2, "raman_active": false, "kinetic_energy": "O 49%, Se 26%, Sr 26%"}, {"frequency_cm-1": 160, "symmetry": "Bg", "relative_intensity": null, "raman_active": true, "kinetic_energy": "O 52%, Sr 37%"}, {"frequency_cm-1": 161, "symmetry": "Au (∥ b)", "relative_intensity": 7, "raman_active": false, "kinetic_energy": "Sr 48%, Se 31%, O 21%"}, {"frequency_cm-1": 164, "symmetry": "Ag", "relative_intensity": null, "raman_active": true, "kinetic_energy": "O 39%, Sr 35%, Se 26%"}, {"frequency_cm-1": 181, "symmetry": "Bu (⊥ b)", "relative_intensity": 14, "raman_active": false, "kinetic_energy": "Sr 49%, O 33%, Se 18%"}, {"frequency_cm-1": 182, "symmetry": "Ag", "relative_intensity": null, "raman_active": true, "kinetic_energy": "O 59%, Se 28%", "motion": "turns SeO₃ groups"}, {"frequency_cm-1": 185, "symmetry": "Bg", "relative_intensity": null, "raman_active": true, "kinetic_energy": "O 38%, Sr 32%, Se 30%"}, {"frequency_cm-1": 188, "symmetry": "Bg", "relative_intensity": null, "raman_active": true, "kinetic_energy": "Sr 59%, O 21%, Se 20%"}, {"frequency_cm-1": 191, "symmetry": "Bu (⊥ b)", "relative_intensity": 2, "raman_active": false, "kinetic_energy": "O 58%, Sr 24%, Se 18%", "motion": "turns SeO₃ groups"}, {"frequency_cm-1": 195, "symmetry": "Bg", "relative_intensity": null, "raman_active": true, "kinetic_energy": "O 62%, Se 23%", "motion": "turns SeO₃ groups"}, {"frequency_cm-1": 196, "symmetry": "Au (∥ b)", "relative_intensity": 0, "raman_active": false, "kinetic_energy": "O 61%, Sr 21%, Se 18%", "motion": "turns SeO₃ groups"}, {"frequency_cm-1": 200, "symmetry": "Bu (⊥ b)", "relative_intensity": 5, "raman_active": false, "kinetic_energy": "O 56%, Sr 35%"}, {"frequency_cm-1": 207, "symmetry": "Au (∥ b)", "relative_intensity": 6, "raman_active": false, "kinetic_energy": "O 68%, Se 24%", "motion": "turns SeO₃ groups"}, {"frequency_cm-1": 209, "symmetry": "Ag", "relative_intensity": null, "raman_active": true, "kinetic_energy": "O 71%, Sr 16%", "motion": "turns SeO₃ groups"}, {"frequency_cm-1": 224, "symmetry": "Au (∥ b)", "relative_intensity": 8, "raman_active": false, "kinetic_energy": "O 79%, Sr 20%", "motion": "turns SeO₃ groups"}, {"frequency_cm-1": 237, "symmetry": "Bg", "relative_intensity": null, "raman_active": true, "kinetic_energy": "O 91%", "motion": "turns SeO₃ groups"}, {"frequency_cm-1": 243, "symmetry": "Ag", "relative_intensity": null, "raman_active": true, "kinetic_energy": "O 91%", "motion": "turns SeO₃ groups"}, {"frequency_cm-1": 251, "symmetry": "Bu (⊥ b)", "relative_intensity": 7, "raman_active": false, "kinetic_energy": "O 90%", "motion": "turns SeO₃ groups"}, {"frequency_cm-1": 345, "symmetry": "Ag", "relative_intensity": null, "raman_active": true, "kinetic_energy": "O 92%", "motion": "bends SeO₃ groups"}, {"frequency_cm-1": 349, "symmetry": "Au (∥ b)", "relative_intensity": 6, "raman_active": false, "kinetic_energy": "O 91%", "motion": "bends SeO₃ groups"}, {"frequency_cm-1": 358, "symmetry": "Bg", "relative_intensity": null, "raman_active": true, "kinetic_energy": "O 91%", "motion": "bends SeO₃ groups"}, {"frequency_cm-1": 362, "symmetry": "Bu (⊥ b)", "relative_intensity": 7, "raman_active": false, "kinetic_energy": "O 90%", "motion": "bends SeO₃ groups"}, {"frequency_cm-1": 391, "symmetry": "Ag", "relative_intensity": null, "raman_active": true, "kinetic_energy": "O 90%", "motion": "bends SeO₃ groups"}, {"frequency_cm-1": 410, "symmetry": "Bg", "relative_intensity": null, "raman_active": true, "kinetic_energy": "O 89%", "motion": "bends SeO₃ groups"}, {"frequency_cm-1": 413, "symmetry": "Bu (⊥ b)", "relative_intensity": 8, "raman_active": false, "kinetic_energy": "O 93%", "motion": "bends SeO₃ groups"}, {"frequency_cm-1": 418, "symmetry": "Au (∥ b)", "relative_intensity": 0, "raman_active": false, "kinetic_energy": "O 90%", "motion": "bends SeO₃ groups"}, {"frequency_cm-1": 426, "symmetry": "Bu (⊥ b)", "relative_intensity": 22, "raman_active": false, "kinetic_energy": "O 77%, Se 22%", "motion": "bends SeO₃ groups"}, {"frequency_cm-1": 436, "symmetry": "Au (∥ b)", "relative_intensity": 6, "raman_active": false, "kinetic_energy": "O 84%, Se 15%", "motion": "bends SeO₃ groups"}, {"frequency_cm-1": 454, "symmetry": "Ag", "relative_intensity": null, "raman_active": true, "kinetic_energy": "O 82%, Se 18%", "motion": "bends SeO₃ groups"}, {"frequency_cm-1": 458, "symmetry": "Bg", "relative_intensity": null, "raman_active": true, "kinetic_energy": "O 81%, Se 19%", "motion": "bends SeO₃ groups"}, {"frequency_cm-1": 687, "symmetry": "Au (∥ b)", "relative_intensity": 74, "raman_active": false, "kinetic_energy": "O 80%, Se 20%", "motion": "stretches Se–O antisymmetrically"}, {"frequency_cm-1": 693, "symmetry": "Bu (⊥ b)", "relative_intensity": 40, "raman_active": false, "kinetic_energy": "O 81%, Se 19%", "motion": "stretches Se–O antisymmetrically"}, {"frequency_cm-1": 705, "symmetry": "Ag", "relative_intensity": null, "raman_active": true, "kinetic_energy": "O 82%, Se 18%", "motion": "stretches Se–O antisymmetrically"}, {"frequency_cm-1": 737, "symmetry": "Bg", "relative_intensity": null, "raman_active": true, "kinetic_energy": "O 82%, Se 17%", "motion": "stretches Se–O antisymmetrically"}, {"frequency_cm-1": 740, "symmetry": "Bu (⊥ b)", "relative_intensity": 100, "raman_active": false, "kinetic_energy": "O 81%, Se 19%", "motion": "stretches Se–O antisymmetrically"}, {"frequency_cm-1": 750, "symmetry": "Ag", "relative_intensity": null, "raman_active": true, "kinetic_energy": "O 82%, Se 18%", "motion": "stretches Se–O antisymmetrically"}, {"frequency_cm-1": 759, "symmetry": "Au (∥ b)", "relative_intensity": 0, "raman_active": false, "kinetic_energy": "O 81%, Se 19%", "motion": "stretches Se–O antisymmetrically"}, {"frequency_cm-1": 774, "symmetry": "Bg", "relative_intensity": null, "raman_active": true, "kinetic_energy": "O 82%, Se 18%", "motion": "stretches Se–O antisymmetrically"}, {"frequency_cm-1": 814, "symmetry": "Ag", "relative_intensity": null, "raman_active": true, "kinetic_energy": "O 89%", "motion": "stretches Se–O symmetrically"}, {"frequency_cm-1": 827, "symmetry": "Bg", "relative_intensity": null, "raman_active": true, "kinetic_energy": "O 88%", "motion": "stretches Se–O"}, {"frequency_cm-1": 827, "symmetry": "Bu (⊥ b)", "relative_intensity": 8, "raman_active": false, "kinetic_energy": "O 89%", "motion": "stretches Se–O"}, {"frequency_cm-1": 828, "symmetry": "Au (∥ b)", "relative_intensity": 20, "raman_active": false, "kinetic_energy": "O 89%", "motion": "stretches Se–O"}]}, "structure": {"cell": {"a": 6.674, "b": 7.106, "c": 8.47, "beta": 127.18}, "sites": [["Sr", "4e", 0.1515, 0.136, 0.3747], ["Se", "4e", 0.3524, 0.665, 0.5994], ["O", "4e", 0.0964, 0.6873, 0.984], ["O", "4e", 0.2206, 0.0195, 0.9421], ["O", "4e", 0.3869, 0.5929, 0.8055]], "relaxed_in": "r²SCAN", "starting_structure": "a calculated one from the Alexandria database"}, "ground_state": {"method": "r²SCAN", "program": "dft", "energy_above_hull_meV_per_atom": 5, "magnetic_order": "none"}, "notes_on_the_results": {"notes": ["The Born charges, as means over directions and each element's atoms, are 2.59 for Sr, 2.50 for Se and −1.70 for O. A line's dipole needn't follow from the mean Born charges, since their principal values run from 1.55 to 3.20 for Se and from −2.88 to −1.00 for O.", "The remaining notes are on the crystal's structure and ground state.", "The crystal lies 5 meV per atom above another structure of this formula, a measured one (COD 2213989) in space group P2_1/m."]}, "run_times": {"this_property": ["r²SCAN DFPT Γ-point phonons, permittivity and Born charges with their ground state (20 atoms, 36 k-points, further k-points of its own for the field's response): 89 s on 16 vCPUs (Intel Xeon)."]}}